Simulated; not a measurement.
{"formula": "YPdAu4", "space_group": "R3m", "property": "relaxed structure and formation energy", "method": {"name": "r²SCAN", "program": "dft", "known_error": "On alloys and other crystals with few anions or none in our tests, it missed measured formation enthalpies by 0.05 eV per atom and volumes by 1.5% on average. Its competing phases and elements may have used any of our builds. Put on one zero, their energies agreed within 0.13 meV per atom in nine of ten, but about one magnetic run in fifty ended in another state."}, "notes": ["A learned potential took the relaxation's first steps, and DFT finished it. No distortion of lower symmetry was looked for, except any that an order of spins or orbitals brings, so the crystal may be unstable against one.", "The values with spin–orbit coupling rest on a further run, with no atom moved. All the others leave it out.", "The hull is built from a list of measured and predicted phases of these elements, in the same method. Most of those were relaxed by a learned potential and then loosely by DFT, which in a few left the potential's cell as it was.", "In our tests the cohesive energies of 22 transition metals missed by 0.4 eV per atom on average, and a compound carries its elements' errors in proportion.", "The states at the Fermi level are averaged over about 0.1 eV.", "A label such as Au1 counts that element's sites, in the structure's order.", "The formation energy is relative to hcp Y (ferromagnetic in r²SCAN, unlike the real metal; the moments lower that metal by about 40 meV per Y atom), fcc Pd (ferromagnetic in r²SCAN, unlike the real metal; the moments lower that metal by about 10 meV per Pd atom) and fcc Au."], "values": {"formation_energy_eV_per_atom": -0.562, "energy_above_hull_meV_per_atom": 13, "cohesive_energy_eV_per_atom": 4.21, "band_gap_eV": 0.0, "states_at_fermi_level_per_eV_per_atom": 0.48, "unenhanced_sommerfeld_coefficient_mJ_per_K2_per_mol_of_atoms": 1.14, "density_g_per_cm3": 14.36, "volume_Å3_per_atom": 18.95, "magnetic_order": "none", "formation_energy_with_spin_orbit_eV_per_atom": -0.571, "band_gap_with_spin_orbit_eV": 0.0, "states_at_fermi_level_with_spin_orbit_per_eV_per_atom": 0.49, "dimensions_of_bonding": 3, "is_polar": true, "nearest_neighbours_Å": {"Au–Au": 2.71, "Pd–Au": 2.71, "Y–Au": 3.16}, "neighbours": {"Y": "13 Au at 3.16 to 3.38 Å and 3 Pd at 3.18 Å", "Pd": "9 Au (3 at 2.71, 3 at 2.73 and 3 at 3.18 Å) and 3 Y at 3.18 Å [icosahedron]", "Au1": "9 Au (3 at 3.17 and 6 at 3.20 Å), 3 Pd at 3.18 Å and 4 Y (3 at 3.31 and 1 at 3.38 Å)", "Au2": "7 Au (4 at 2.71 to 2.72 and 3 at 3.17 to 3.20 Å), 2 Pd at 2.71 and 2.73 Å and 3 Y (1 at 3.16 and 2 at 3.20 Å) [icosahedron]"}, "lowest_mixture_of_other_formulas": [{"formula": "YPd2Au3", "space_group": "Imm2", "share_of_atoms": 0.5, "formation_energy_eV_per_atom": -0.63, "structure_is_by_analogy": true}, {"formula": "YAu6", "space_group": "P4_2/ncm", "share_of_atoms": 0.292, "formation_energy_eV_per_atom": -0.448, "structure_is_by_analogy": true}, {"formula": "YAu4", "space_group": "I4/m", "share_of_atoms": 0.208, "formation_energy_eV_per_atom": -0.62, "structure_is_by_analogy": true}], "energy_above_that_mixture_meV_per_atom": 13}, "structure": {"cell": {"a": 5.436, "c": 13.327}, "sites": [["Y", "3a", 0, 0, 0], ["Pd", "3a", 0, 0, 0.3731], ["Au", "3a", 0, 0, 0.7465], ["Au", "9b", 0.1671, 0.8329, 0.2059]], "relaxed_in": "r²SCAN", "before_relaxation": {"source": "a calculated one, made by putting other elements into a structure from the Materials Project or the Crystallography Open Database and relaxing it with the learned potential PET-OMat", "space_group": "R3m", "cell": {"a": 5.461, "c": 13.462}, "sites": [["Y", "3a", 0, 0, 0], ["Pd", "3a", 0, 0, 0.3725], ["Au", "3a", 0, 0, 0.746], ["Au", "9b", 0.1669, 0.8331, 0.2055]]}}, "notes_on_the_results": {"notes": ["Another structure of this formula, one from Alexandria in space group Cmcm, lies 14 meV per atom above the crystal.", "No lower state came from starting with parallel or opposed spins."]}, "run_times": {"relaxation_and_ground_state": ["r²SCAN single point, 9 runs: from 9 s (6 atoms, 432 k-points, light settings) to 28 s (12 atoms, 200 k-points, spin-polarised, light settings) on 4 vCPUs (AMD EPYC), summing to 2.1 min.", "r²SCAN single point, 2 runs (12 atoms, spin-polarised, light settings): 16 s (200 k-points) and 19 s (216 k-points) on 16 vCPUs (AMD EPYC).", "r²SCAN relaxation (6 atoms, 7×7×7 k-mesh, 5 steps): 21 s on 4 vCPUs (AMD EPYC).", "r²SCAN relaxation (6 atoms, 9×9×9 k-mesh, 4 steps): 11 s on 16 vCPUs (AMD EPYC).", "r²SCAN single point with band energies (6 atoms, 7×7×7 k-mesh, bands at 189 k-points): 26 s on 4 vCPUs (AMD EPYC).", "r²SCAN single point with density of states (6 atoms, 196 k-points, 1,568-point k-mesh for the density of states): 20 s on 4 vCPUs (AMD EPYC).", "r²SCAN+SOC single point with density of states (6 atoms, 196 k-points, 1,568-point k-mesh for the density of states): 29 s on 16 vCPUs (AMD EPYC).", "Together these used 33 vCPU-minutes."]}}